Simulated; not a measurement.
{"formula": "NaLiYCl5", "space_group": "C2/c", "property": "band gap", "method": {"name": "HSE06, without phonons or spin–orbit coupling, but for the values that name the coupling", "program": "dft"}, "values": {"band_gap_eV": 6.33, "gap_type": "direct", "valence_top_at": "Γ", "conduction_bottom_at": "Γ", "least_direct_gap_eV": 6.33, "band_gap_with_spin_orbit_eV": 6.32}, "structure": {"cell": {"a": 8.064, "b": 11.671, "c": 9.474, "beta": 111.78}, "sites": [["Na", "4e", 0, 0.3824, 0.25], ["Li", "4e", 0, 0.6944, 0.25], ["Y", "4a", 0, 0, 0], ["Cl", "4e", 0, 0.1036, 0.25], ["Cl", "8f", 0.1521, 0.1867, 0.6431], ["Cl", "8f", 0.1725, 0.4284, 0.9466]], "relaxed_in": "r²SCAN+rVV10", "starting_structure": "a calculated one from the Alexandria database"}, "ground_state": {"method": "r²SCAN+rVV10", "program": "dft", "energy_above_hull_meV_per_atom": 41, "band_gap_eV": 5.4, "magnetic_order": "none"}, "notes_on_the_results": {"notes": ["The gap with spin–orbit coupling is HSE06's, less the 0.01 eV that the coupling takes from the gap in r²SCAN on this structure."], "on_the_method": {"known_error": "In our tests on 19 halides to which it gave over 6 eV, HSE06 was 2 eV narrower than the measured gap on average."}}, "run_times": {"this_property": ["HSE06 single point with band energies (16 atoms, 18 k-points, bands at 5 k-points): 15 s on 16 vCPUs (AMD EPYC).", "r²SCAN single point (16 atoms, 24 k-points): 16 s on 4 vCPUs (Intel Xeon).", "r²SCAN single point (16 atoms, 100 k-points): 4 s on 16 vCPUs (AMD EPYC).", "r²SCAN single point with band energies (16 atoms, 24 k-points, bands at 76 k-points): 19 s on 16 vCPUs (Intel Xeon).", "r²SCAN single point with band energies (16 atoms, 24 k-points, bands at 20 k-points): 28 s on 4 vCPUs (Intel Xeon).", "r²SCAN+SOC single point with band energies (16 atoms, 24 k-points, with a search for the band edges over many further k-points): 25 s on 16 vCPUs (Intel Xeon).", "Together these used 20 vCPU-minutes.", "Of these, the runs added for a study of the band edges with spin–orbit coupling (methods run: r²SCAN, r²SCAN+SOC) used 16 vCPU-minutes.", "A calculation may also rest on runs that weren't added for it."]}}